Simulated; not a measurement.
{"step": "CH3F* → CH3* + F*", "face": "Mo(111)", "about": "Part of a network of reactions for the thermal atomic layer deposition of Mo on itself. The slab was cut from the crystal at rev-vdW-DF2's lattice (a = 3.149 Å), and is 9.7 Å thick, with its lowest 50% of atoms held. In rev-vdW-DF2 its surface energy is 8% above that of the lowest face that was tried, (110). In rev-vdW-DF2's tests of this slab with Cl, CO and an adatom, a finer k-mesh than the energies' moved an energy of adsorption by up to 0.03 eV (1.5%), a wider cell (where the site was the same) by 0.010 eV (0.6%), and more held layers by 0.06 eV (3.7%), where the percentages are of those energies' mean size.", "method": "Plane-wave PAW DFT in our DFT code. rev-vdW-DF2 made the structures and vibrations, from starts that learned potentials proposed, and r²SCAN+rVV10, optB88-vdW and RPBE are single points on those structures. optB88-vdW is close kin to rev-vdW-DF2, so their agreement shows little, and RPBE has no dispersion, so it binds large fragments too weakly. A star marks what is adsorbed. Each fragment is alone in its cell on a clean face, where a film that grows is crowded and rough. Energies are electronic, with no zero-point energy unless they say so. The slab is Mo84, with its lowest 42 atoms held, in a cell of 1.20 nm² by 27.5 Å, with a dipole correction. Its k-mesh is 2×2 shifted for structures and 3×3 shifted for energies, which are extrapolated from a Gaussian smearing of 0.2 eV. Each energy had a search for lower electronic states. rev-vdW-DF2's also tested for a magnet, and the other methods have spin only where it found one. Wavenumbers are with the slab held still, so by the reduced mass the stretch of a bond to one of its atoms is too low, by up to about half where that atom is much the lighter. Reactants and products are each at their lowest found, and apart, from runs that aren't among those timed here. Free molecules and solids were relaxed in rev-vdW-DF2 too, in cells and meshes of their own, and each method has one cutoff for them and the slab. Atoms count as bonded within 1.22 times the sum of their covalent radii plus 0.1 Å, and hollows of different stacking aren't told apart.", "search": "The learned potential PET-MAD began 18 scans and 40 guesses with the bonds half made, and refined the lowest, which it also tried at 24 other places. Another learned potential climbed from 32 copies of the lowest tops. DFT tried 2 of the lowest paths, and a lower one may exist. Moves between sites and conformers are taken to be faster than the step. One calculator jumped between all these structures, which is the likely cause of any warning on its trajectory's energy.", "known_errors": ["Against 15 barriers of small molecules on Ru, Rh, Ir and NiAl, derived from measurements (three are those of functionals that match molecular beams, one of them RPBE), the mean absolute error was 0.41 eV (46% of the mean size) in rev-vdW-DF2, 0.50 (55%) in r²SCAN+rVV10, 0.35 (39%) in optB88-vdW and 0.16 (18%) in RPBE. On average rev-vdW-DF2 put the 7 from the gas 0.56 eV (77%) too low, the 5 splittings on the surface 0.29 eV (31%) too low and the 3 recombinations 0.28 eV (22%) too high. In rev-vdW-DF2, 29 differences between them of over 0.2 eV (0.87 on average) were 58% off, and 86% had the right sign. So rev-vdW-DF2 missed our pass mark (0.2 eV and 25%, with differences under 50% off and 85% right in sign). RPBE met it. Trends between faces are barely tested. No measured case had a halogen, a precursor or a large ligand, or was on Mo or a silicide.", "A random 162 steps were searched again on PET-MAD alone, about three times as hard and from another seed. In rev-vdW-DF2 its top was over 0.1 eV lower (about 14% of a typical barrier) in 24, and that much higher in 11. Only 10 of the lower ones were converged saddles that lead to the products, and those were at most 0.5 eV lower.", "As a test of the program alone, VASP made r²SCAN+rVV10 single points on the same structures for 1099 steps of smaller fragments without spin. Its barriers differed from our DFT code's by a mean 0.004 eV (0.6% of their mean size), and by at most 0.03."], "outcome": "The top is a saddle that was converged on DFT's forces, with a negative curvature along its mode. DFT relaxations from its two sides gave the structures before and after it. Those could stop at 0.05 eV/Å, so either may be a shelf and no true minimum.", "top_above_the_reactants_eV": {"rev-vdW-DF2": 0.64, "r²SCAN+rVV10": 0.7, "optB88-vdW": 0.66, "RPBE": 0.9, "range": "0.26 eV, 36% of their mean size (0.06 eV without RPBE)"}, "top_above_the_free_molecule_eV": {"rev-vdW-DF2": 0.24, "r²SCAN+rVV10": 0.17, "optB88-vdW": 0.21, "RPBE": 0.87, "range": "0.70 eV, 188% of their mean size (0.07 eV without RPBE)", "signs": "agree"}, "reaction_energy_eV": {"rev-vdW-DF2": -2.17, "r²SCAN+rVV10": -2.31, "optB88-vdW": -2.17, "RPBE": -2.03, "range": "0.28 eV, 13% of their mean size (0.14 eV without RPBE)", "signs": "agree"}, "rates": {"about": "By transition-state theory, at kT/h over the highest in free energy of the top and the two sides, with no tunnelling, diffusion or count of equivalent paths. Where two fragments meet, a constant is per site, and is to be multiplied by both coverages. The adsorbate's atoms vibrate harmonically on a rigid slab, with imaginary modes and those under 50 cm⁻¹ raised to that, which understates the entropy of what is loosely bound.", "°C": [200, 300, 400], "forward": {"rev-vdW-DF2_zero_point_change_to_the_top_eV": -0.11, "rev-vdW-DF2_prefactor_over_the_top_at_300_°C_per_s": "3.0e+11", "log10_rate_constant_per_s": {"rev-vdW-DF2": [5.8, 6.8, 7.5], "r²SCAN+rVV10": [5.2, 6.3, 7.1], "optB88-vdW": [5.6, 6.7, 7.4], "RPBE": [3.0, 4.5, 5.6], "range": [2.8, 2.3, 1.9], "range_without_RPBE": [0.6, 0.5, 0.4]}}, "backward": {"rev-vdW-DF2_zero_point_change_to_the_top_eV": 0.01, "rev-vdW-DF2_prefactor_over_the_top_at_300_°C_per_s": "5.5e+12", "log10_rate_constant_per_s": {"rev-vdW-DF2": [-17.4, -12.1, -8.4], "r²SCAN+rVV10": [-19.5, -13.8, -9.8], "optB88-vdW": [-17.6, -12.2, -8.5], "RPBE": [-18.6, -13.1, -9.2], "range": [2.1, 1.7, 1.4], "range_without_RPBE": [2.1, 1.7, 1.4]}}, "from_the_gas": {"about": "Of an ideal gas that is trapped at every collision, and then either leaves or takes this step, on 15 sites a nm².", "collisions_per_site_and_s_at_10_Pa": [14000.0, 13000.0, 12000.0], "log10_chance_per_collision": {"rev-vdW-DF2": [-5.0, -4.5, -4.1], "r²SCAN+rVV10": [-4.2, -3.9, -3.6], "optB88-vdW": [-4.7, -4.3, -3.9], "RPBE": [-11.7, -10.0, -8.8], "range": [7.5, 6.1, 5.2], "range_without_RPBE": [0.8, 0.6, 0.5]}}}, "in_rev-vdW-DF2": {"apart": {"CH3F*": "F to 1 Mo", "CH3*": "C to 3 Mo", "F*": "F to 1 Mo"}, "along_the_path": {"before": {"eV_against_the_top_on_the_structures_mesh": -0.62, "parting_C1–F5_Å": 1.43, "bonded": "F to 1 Mo"}, "top": {"eV_against_the_top_on_the_structures_mesh": 0.0, "parting_C1–F5_Å": 1.73, "bonded": "C to 1 Mo; H to 1 Mo; F to 1 Mo"}, "after": {"eV_against_the_top_on_the_structures_mesh": -2.47, "parting_C1–F5_Å": 4.19, "bonded": "C to 1 Mo; F to 1 Mo"}}, "at_the_top": {"bonds_to_the_slab_Å": {"C1–Mo(s)": [2.51], "H4–Mo(s)": [2.16], "F5–Mo(s)": [2.19]}, "own_bonds_Å": {"C1–H2": 1.09, "C1–H3": 1.11, "C1–H4": 1.11, "C1–F5": 1.73}, "bader_charge_e": -0.39, "bader_charges_e": {"C1": 0.02, "H2": 0.1, "H3": 0.05, "H4": 0.07, "F5": -0.62}, "work_function_eV": {"clean": 4.27, "with_it": 4.05}, "d_band_centre_of_the_bonded_atoms_when_clean_eV": -0.09, "largest_move_of_a_slab_atom_Å": 0.08, "wavenumbers_cm-1": "518i 73 120 138 236 264 346 702 849 1007 1350 1400 2713 2907 3113", "structure_Å": "C1 0.00 0.00 2.09; H2 -0.12 -0.14 3.16; H3 0.94 0.51 1.79; H4 -0.51 -0.77 1.46; F5 -1.15 1.28 1.89; Mo(s) 1.14 -0.96 0.07; Mo(s) -2.17 1.94 0.07"}}, "notes": ["No barrier was sought between the gas and its adsorbed state."], "run_times": ["a search for a fragment's poses with the learned potential PET-MAD (89 atoms): 150 s on 16 vCPUs (AMD EPYC).", "a search for a step's saddles with the learned potential PET-MAD (89 atoms): 847 s on 16 vCPUs (Intel Xeon).", "rev-vdW-DF2 search for a saddle and its ends in our DFT code, with the learned potential PET-MAD choosing the steps (89 atoms): 1,119 s on 16 vCPUs (AMD EPYC).", "rev-vdW-DF2 relaxation of a slab in our DFT code (84 atoms): 71 s on 16 vCPUs (Intel Xeon).", "rev-vdW-DF2 single point on a slab in our DFT code, with a search for lower electronic states, 3 runs (84 to 89 atoms): 73 to 2,214 s each on 16 vCPUs (AMD EPYC, Intel Xeon).", "r²SCAN+rVV10 single point on a slab in our DFT code, with a search for lower electronic states, 2 runs (84 to 89 atoms): 220 to 302 s each on 16 vCPUs (AMD EPYC).", "optB88-vdW single point on a slab in our DFT code, with a search for lower electronic states, 2 runs (84 to 89 atoms): 70 to 408 s each on 16 vCPUs (AMD EPYC, Intel Xeon).", "RPBE single point on a slab in our DFT code, with a search for lower electronic states, 2 runs (84 to 89 atoms): 75 to 80 s each on 16 vCPUs (AMD EPYC).", "searches for saddles and their ends with a learned potential, and not DFT (89 atoms): 21 s on one shared H100.", "rev-vdW-DF2 force constants of an adsorbate by finite differences in our DFT code (89 atoms): 743 s on 16 vCPUs (AMD EPYC)."]}